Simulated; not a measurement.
{"series": "O on Te in 2H-MoTe₂", "what_changes": "the dopant's concentration, and with it the shape of its ordered array", "about": "These values are gathered from the members' own records, and the series may have further members that aren't given here. A pair of members is compared in the methods that have both. The methods disagree on it if two put it in opposite orders, each by more than any stated margin, and it's otherwise too close to tell if one is within that margin. Signs are counted likewise. A percentage is null where the mean size is within the margin. Agreement between methods doesn't show that they're right.", "quantities": [{"quantity": "free electrons for each dopant, with holes negative", "methods_and_checks": ["Plane-wave PAW calculations in VASP 6.6.1 (our patched build) of ordered supercells with the undoped lattice, on r²SCAN's structures (with rVV10 in a layered host), with no spin–orbit coupling. Our own script unfolds their bands onto the host's."], "members": [{"member": "1% of the Te sites (2.6×10²⁰ cm⁻³)", "note": "In TASK other states lie between the host's edges, so the cell's own gap is narrower.", "r²SCAN": 0.0, "TASK": 0.0, "LAK": 0.0}, {"member": "2.08% of the Te sites (5.4×10²⁰ cm⁻³)", "note": "In TASK other states lie between the host's edges, so the cell's own gap is narrower.", "r²SCAN": 0.0, "TASK": 0.0, "LAK": 0.0}, {"member": "6.25% of the Te sites (1.6×10²¹ cm⁻³)", "note": "In HSE06, r²SCAN, TASK and LAK other states lie between the host's edges, so the cell's own gap is narrower.", "HSE06": 0.0, "r²SCAN": 0.0, "TASK": 0.0, "LAK": 0.0}], "agreement": {"margin": 0.15, "all methods": {"on_each_member's_sign": {"agree": 0, "disagree": 0, "too_close_to_tell": 3}, "on_each_pair's_order": {"agree": 0, "disagree": 0, "too_close_to_tell": 3}}, "TASK against r²SCAN": {"on_each_member's_sign": {"agree": 0, "disagree": 0, "too_close_to_tell": 3}, "on_each_pair's_order": {"agree": 0, "disagree": 0, "too_close_to_tell": 3}, "mean_difference": 0.0, "mean_absolute_difference_as_percent_of_the_mean_size": null, "mean_absolute_difference_in_changes_between_members_as_percent_of_their_mean_size": null}, "LAK against r²SCAN": {"on_each_member's_sign": {"agree": 0, "disagree": 0, "too_close_to_tell": 3}, "on_each_pair's_order": {"agree": 0, "disagree": 0, "too_close_to_tell": 3}, "mean_difference": 0.0, "mean_absolute_difference_as_percent_of_the_mean_size": null, "mean_absolute_difference_in_changes_between_members_as_percent_of_their_mean_size": null}}}, {"quantity": "the gap between the cell's own filled and empty bands, at the undoped lattice, in eV", "methods_and_checks": ["Plane-wave PAW calculations in VASP 6.6.1 (our patched build) of ordered supercells with the undoped lattice, on r²SCAN's structures (with rVV10 in a layered host), with no spin–orbit coupling. Our own script unfolds their bands onto the host's. It's over the k-points that were run, and counts the dopant's own bands. It's negative where they overlap, and isn't given where the carriers are clearly free or a band is partly filled."], "members": [{"member": "1% of the Te sites (2.6×10²⁰ cm⁻³)", "note": "In TASK other states lie between the host's edges, so the cell's own gap is narrower.", "r²SCAN": 0.839, "TASK": 1.014, "LAK": 0.901}, {"member": "2.08% of the Te sites (5.4×10²⁰ cm⁻³)", "note": "In TASK other states lie between the host's edges, so the cell's own gap is narrower.", "r²SCAN": 0.816, "TASK": 0.916, "LAK": 0.894}, {"member": "6.25% of the Te sites (1.6×10²¹ cm⁻³)", "note": "In HSE06, r²SCAN, TASK and LAK other states lie between the host's edges, so the cell's own gap is narrower.", "HSE06": 0.5, "r²SCAN": 0.216, "TASK": 0.292, "LAK": 0.294}], "agreement": {"margin": 0.01, "all methods": {"on_each_member's_sign": {"agree": 3, "disagree": 0}, "on_each_pair's_order": {"agree": 2, "disagree": 0, "too_close_to_tell": 1}}, "TASK against r²SCAN": {"on_each_member's_sign": {"agree": 3, "disagree": 0}, "on_each_pair's_order": {"agree": 3, "disagree": 0}, "mean_difference": 0.117, "mean_absolute_difference_as_percent_of_the_mean_size": 18.8, "mean_absolute_difference_in_changes_between_members_as_percent_of_their_mean_size": 15.9}, "LAK against r²SCAN": {"on_each_member's_sign": {"agree": 3, "disagree": 0}, "on_each_pair's_order": {"agree": 2, "disagree": 0, "too_close_to_tell": 1}, "mean_difference": 0.0727, "mean_absolute_difference_as_percent_of_the_mean_size": 11.7, "mean_absolute_difference_in_changes_between_members_as_percent_of_their_mean_size": 2.6}}}, {"quantity": "the change in the gap between the host's band edges, at the undoped lattice, in eV", "methods_and_checks": ["Plane-wave PAW calculations in VASP 6.6.1 (our patched build) of ordered supercells with the undoped lattice, on r²SCAN's structures (with rVV10 in a layered host), with no spin–orbit coupling. Our own script unfolds their bands onto the host's. None of these functionals has the carriers' dynamical screening, which narrows a real doped crystal's gap, and only the hybrid has part of their exchange. The gap's narrowing by carriers missed our check: for Si in β-Ga₂O₃ and Zn in GaAs, HSE06 gave only about 12% of that inferred from measurements, and the meta-GGAs about 5%. For 11 isovalent dopants in tetrahedral hosts and In₂O₃, HSE06's change of gap, with the lattice free, always had the measured sign, and a median error of 0.02 eV, or 18% (15 to 34% in the meta-GGAs). It missed our check on the differences between one host's dopants. The array's shape matters. For 147 dopants in two shapes of cell, scaled to one concentration, r²SCAN's change of gap differed by a median of 0.012 eV (28% of it), and for one in ten by over 0.04 eV, or more than its own size. The edges are the host's own, at Γ and at 0.58 of the way from Γ to K, and each is the mean of any states that the dopant splits, at one k-point of the cell. Its own states, a split-off one or another valley may lie further into the gap."], "members": [{"member": "1% of the Te sites (2.6×10²⁰ cm⁻³)", "note": "In TASK other states lie between the host's edges, so the cell's own gap is narrower.", "r²SCAN": -0.013, "TASK": -0.018, "LAK": -0.015}, {"member": "2.08% of the Te sites (5.4×10²⁰ cm⁻³)", "note": "In TASK other states lie between the host's edges, so the cell's own gap is narrower.", "r²SCAN": -0.051, "TASK": -0.019, "LAK": -0.026}, {"member": "6.25% of the Te sites (1.6×10²¹ cm⁻³)", "note": "In HSE06, r²SCAN, TASK and LAK other states lie between the host's edges, so the cell's own gap is narrower.", "HSE06": -0.193, "r²SCAN": -0.21, "TASK": -0.25, "LAK": -0.207}], "agreement": {"margin": 0.01, "all methods": {"on_each_member's_sign": {"agree": 3, "disagree": 0}, "on_each_pair's_order": {"agree": 2, "disagree": 0, "too_close_to_tell": 1}}, "TASK against r²SCAN": {"on_each_member's_sign": {"agree": 3, "disagree": 0}, "on_each_pair's_order": {"agree": 2, "disagree": 0, "too_close_to_tell": 1}, "mean_difference": -0.00433, "mean_absolute_difference_as_percent_of_the_mean_size": 28.1, "mean_absolute_difference_in_changes_between_members_as_percent_of_their_mean_size": 36.5}, "LAK against r²SCAN": {"on_each_member's_sign": {"agree": 3, "disagree": 0}, "on_each_pair's_order": {"agree": 3, "disagree": 0}, "mean_difference": 0.00867, "mean_absolute_difference_as_percent_of_the_mean_size": 10.9, "mean_absolute_difference_in_changes_between_members_as_percent_of_their_mean_size": 13.7}}}, {"quantity": "the change in the gap once the lattice is free, in eV", "methods_and_checks": ["Plane-wave PAW calculations in VASP 6.6.1 (our patched build) of ordered supercells with the undoped lattice, on r²SCAN's structures (with rVV10 in a layered host), with no spin–orbit coupling. Our own script unfolds their bands onto the host's. None of these functionals has the carriers' dynamical screening, which narrows a real doped crystal's gap, and only the hybrid has part of their exchange. The gap's narrowing by carriers missed our check: for Si in β-Ga₂O₃ and Zn in GaAs, HSE06 gave only about 12% of that inferred from measurements, and the meta-GGAs about 5%. For 11 isovalent dopants in tetrahedral hosts and In₂O₃, HSE06's change of gap, with the lattice free, always had the measured sign, and a median error of 0.02 eV, or 18% (15 to 34% in the meta-GGAs). It missed our check on the differences between one host's dopants. The array's shape matters. For 147 dopants in two shapes of cell, scaled to one concentration, r²SCAN's change of gap differed by a median of 0.012 eV (28% of it), and for one in ten by over 0.04 eV, or more than its own size. The edges are the host's own, at Γ and at 0.58 of the way from Γ to K, and each is the mean of any states that the dopant splits, at one k-point of the cell. Its own states, a split-off one or another valley may lie further into the gap. To that is added the undoped host's change of gap, in r²SCAN+rVV10, under the strain that would free the doped cell."], "members": [{"member": "1% of the Te sites (2.6×10²⁰ cm⁻³)", "note": "In TASK other states lie between the host's edges, so the cell's own gap is narrower.", "r²SCAN": 0.003, "TASK": -0.002, "LAK": 0.001}, {"member": "2.08% of the Te sites (5.4×10²⁰ cm⁻³)", "note": "In TASK other states lie between the host's edges, so the cell's own gap is narrower.", "r²SCAN": -0.019, "TASK": 0.013, "LAK": 0.005}, {"member": "6.25% of the Te sites (1.6×10²¹ cm⁻³)", "note": "In HSE06, r²SCAN, TASK and LAK other states lie between the host's edges, so the cell's own gap is narrower.", "HSE06": -0.117, "r²SCAN": -0.134, "TASK": -0.174, "LAK": -0.132}], "agreement": {"margin": 0.01, "all methods": {"on_each_member's_sign": {"agree": 1, "disagree": 1, "too_close_to_tell": 1}, "on_each_pair's_order": {"agree": 2, "disagree": 1}}, "TASK against r²SCAN": {"on_each_member's_sign": {"agree": 1, "disagree": 1, "too_close_to_tell": 1}, "on_each_pair's_order": {"agree": 2, "disagree": 1}, "mean_difference": -0.00433, "mean_absolute_difference_as_percent_of_the_mean_size": 49.4, "mean_absolute_difference_in_changes_between_members_as_percent_of_their_mean_size": 52.6}, "LAK against r²SCAN": {"on_each_member's_sign": {"agree": 1, "disagree": 0, "too_close_to_tell": 2}, "on_each_pair's_order": {"agree": 2, "disagree": 0, "too_close_to_tell": 1}, "mean_difference": 0.008, "mean_absolute_difference_as_percent_of_the_mean_size": 17.9, "mean_absolute_difference_in_changes_between_members_as_percent_of_their_mean_size": 19.0}}}, {"quantity": "the lattice's mean linear strain over the dopants' density, in Å³", "methods_and_checks": ["r²SCAN+rVV10 in VASP 6.6.1 (our patched build): the stress of an ordered supercell, relaxed at the undoped lattice, over the host's stiffness. Against measured lattices, for 17 dopants in Si, Ge, diamond, GaAs, GaSb and two oxides, the median error in the strain over the dopants' density was 0.25 Å³, or 9%, with every sign right, which passed our check. In those oxides, Nb's in SrTiO₃ was 1% too large, and Sn's in In₂O₃ 37% too small. It has no layered host."], "members": [{"member": "1% of the Te sites (2.6×10²⁰ cm⁻³)", "note": "In TASK other states lie between the host's edges, so the cell's own gap is narrower.", "r²SCAN+rVV10": -4.2}, {"member": "2.08% of the Te sites (5.4×10²⁰ cm⁻³)", "note": "In TASK other states lie between the host's edges, so the cell's own gap is narrower.", "r²SCAN+rVV10": -4.34}, {"member": "6.25% of the Te sites (1.6×10²¹ cm⁻³)", "note": "In HSE06, r²SCAN, TASK and LAK other states lie between the host's edges, so the cell's own gap is narrower.", "r²SCAN+rVV10": -4.93}]}, {"quantity": "the strain across c over the dopants' density, in Å³", "methods_and_checks": ["r²SCAN+rVV10 in VASP 6.6.1 (our patched build): the stress of an ordered supercell, relaxed at the undoped lattice, over the host's stiffness. Against measured lattices, for 17 dopants in Si, Ge, diamond, GaAs, GaSb and two oxides, the median error in the strain over the dopants' density was 0.25 Å³, or 9%, with every sign right, which passed our check. In those oxides, Nb's in SrTiO₃ was 1% too large, and Sn's in In₂O₃ 37% too small. It has no layered host."], "members": [{"member": "1% of the Te sites (2.6×10²⁰ cm⁻³)", "note": "In TASK other states lie between the host's edges, so the cell's own gap is narrower.", "r²SCAN+rVV10": -9.8}, {"member": "2.08% of the Te sites (5.4×10²⁰ cm⁻³)", "note": "In TASK other states lie between the host's edges, so the cell's own gap is narrower.", "r²SCAN+rVV10": -9.69}, {"member": "6.25% of the Te sites (1.6×10²¹ cm⁻³)", "note": "In HSE06, r²SCAN, TASK and LAK other states lie between the host's edges, so the cell's own gap is narrower.", "r²SCAN+rVV10": -9.48}]}, {"quantity": "the strain along c over the dopants' density, in Å³", "methods_and_checks": ["r²SCAN+rVV10 in VASP 6.6.1 (our patched build): the stress of an ordered supercell, relaxed at the undoped lattice, over the host's stiffness. Against measured lattices, for 17 dopants in Si, Ge, diamond, GaAs, GaSb and two oxides, the median error in the strain over the dopants' density was 0.25 Å³, or 9%, with every sign right, which passed our check. In those oxides, Nb's in SrTiO₃ was 1% too large, and Sn's in In₂O₃ 37% too small. It has no layered host."], "members": [{"member": "1% of the Te sites (2.6×10²⁰ cm⁻³)", "note": "In TASK other states lie between the host's edges, so the cell's own gap is narrower.", "r²SCAN+rVV10": 6.98}, {"member": "2.08% of the Te sites (5.4×10²⁰ cm⁻³)", "note": "In TASK other states lie between the host's edges, so the cell's own gap is narrower.", "r²SCAN+rVV10": 6.35}, {"member": "6.25% of the Te sites (1.6×10²¹ cm⁻³)", "note": "In HSE06, r²SCAN, TASK and LAK other states lie between the host's edges, so the cell's own gap is narrower.", "r²SCAN+rVV10": 4.18}]}]}